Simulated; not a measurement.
{"reaction": "Zr(NMe2)3(OCH2CF3) → Zr(NMe2)3 + OCH2CF3", "what": "Loss of OCH2CF3 from tris(dimethylamido)(2,2,2-trifluoroethoxo)zirconium as a radical, in the gas", "ligands": {"NMe2": "dimethylamido", "OCH2CF3": "2,2,2-trifluoroethoxo"}, "about": "Each species is calculated as one uncharged molecule in vacuum, in its lowest form found, whatever its form in a real solid, liquid or vapour. Molecules are chosen to fill series, and some have never been made.", "series": ["Loss of OCH2CF3 from M(NMe2)3(OCH2CF3) as a radical, in the gas", "Loss of X from Zr(NMe2)3X as a radical, in the gas"], "method": {"program": "The DFT code, in Gaussian basis sets, with all electrons and scalar relativity (X2C).", "structures": "Shapes, conformers and spins were searched with the learned potential OrbMol-v2. The lowest few of each spin were then relaxed in PBE0-D3(BJ), which also gave the harmonic vibrations. That used x2c-TZVPPall on C and H, and the energies' basis on other atoms.", "energies": "Single points on those structures, each with a search for lower electronic states, in x2c-TZVPPall (quadruple zeta from K on) with added diffuse functions, and with no counterpoise correction. Open shells are unrestricted, and so is a singlet where that lowers it. Each species has the spin that is lowest in ωB97M-V, which is the main method. ωB97M(2) is a double hybrid. Its second-order term can fail badly for a partly filled d shell, above all in the first row.", "CCSD(T)": "On restricted Hartree–Fock orbitals, in x2c-TZVPPall, plus MP2's change on going to x2c-QZVPPall with added diffuse functions. Hf to Hg instead have cc-pwCVTZ-PP and cc-pwCVQZ-PP, with core potentials. The valence is correlated, with any shells just under it, and the rest is frozen. It isn't extrapolated to a complete basis.", "thermal_terms": "An ideal gas at 1 bar, of rigid rotors with PBE0-D3(BJ)'s unscaled harmonic vibrations. The entropy of modes under about 100 cm⁻¹ is damped by Grimme's formula. Only one conformer counts, so entropies and free energies of floppy molecules are rough. All the methods share these terms, and the spin–orbit shift.", "charges_and_bond_orders": "Intrinsic charges and spin populations come from the DFT code's own form of intrinsic atomic orbitals, and bond orders are Wiberg–Mayer indices in similar orbitals.", "spin_orbit_coupling": "Its shift is that of self-consistent two-component PBE0, in a triple-zeta basis with spin–orbit core potentials on heavy atoms. A light degenerate radical has its first-order lowering instead, and a free F, Cl or Br atom has its hydride's shift plus that lowering (an atom's from the DFT code's built-in PBE atom)."}, "check_against_measurements": "This reaction counts as unchecked, as the check had too few cases like it. On 30 measured transition metals' bond enthalpies (nearly all to F, Cl or methyl, and none of them to Zr or Hf), ωB97M-V is off by a mean of 18 kJ/mol (4.8%), and passes the marks that were set beforehand.", "check_of_the_search": "Of 139 random reactions that were searched again, with 2.5 times the effort and other random starts, 0 of 263 species and 2 of 32 saddles came out over 4 kJ/mol lower. The largest fall in a barrier was 41 kJ/mol (13%). The reaction enthalpies moved by a mean of 0.1 kJ/mol (0.04%). That leaves out 1 whose repeat hadn't ended.", "products_less_reactants": {"enthalpy_at_298_K_kJ_per_mol": {"ωB97M-V": 503.9, "PBE0-D3(BJ)": 479.2, "r²SCAN-D4": 476.6, "ωB97M(2)": 506.0, "CCSD(T)": 508.2}, "agreement": "The 5 values agree on its sign. They span 32 kJ/mol, or 6% of ωB97M-V's.", "its_parts_kJ_per_mol": {"ωB97M-V electronic energy": 515.7, "spin–orbit shift": -0.1, "PBE0-D3(BJ) zero-point energy": -10.9, "heating to 298 K": -0.8}, "PBE0-D3(BJ)_entropy_at_298_K_J_per_mol_K": 183, "ωB97M-V_Gibbs_energy_at_1_bar_kJ_per_mol": {"298 K": 449, "500 K": 408, "700 K": 367}, "D3(BJ)_dispersion's_part_of_PBE0's_value_kJ_per_mol": 16.6}, "the_broken_bond_in_PBE0-D3(BJ)": {"ligand": "OCH2CF3", "distances_Å": {"Zr–O": 1.978}, "bond_order": 0.81, "relaxed_force_constant_N_per_m": 278, "ligand's_intrinsic_charge_e": -0.48, "ligand's_Bader_charge_e": -0.73, "electronic_energy_to_part_the_unrelaxed_fragments_kJ_per_mol": 516, "their_relaxation_afterwards_kJ_per_mol": {"the rest": -22, "the ligand": -4}}, "ceilings_on_the_rate": {"method": "A rough ceiling, as no path was searched: the equilibrium constant, times the rate at which the two products would rejoin if every collision of hard spheres 5 Å across did so, and at most kT/h. A barrier to rejoining, a change of spin or the need to line up makes the real rate lower, perhaps by powers of ten. It's the forward rate alone, in the high-pressure limit, so a small molecule at a reactor's pressure can be far slower, and a surface far faster. The rates aren't checked against measurements, and an error of 10 kJ/mol changes one 8-fold at 300 °C. The methods share their entropies, whose error can be tenfold too, and isn't in the spread.", "200 °C": {"log10_of_the_rate_per_s": {"ωB97M-V": -36.0, "PBE0-D3(BJ)": -33.3, "r²SCAN-D4": -33.0, "ωB97M(2)": -36.3, "CCSD(T)": -36.5}, "spread_across_methods_in_powers_of_ten": 3.5, "in_ωB97M-V": {"set_by": "the products' parting", "ΔH_kJ_per_mol": 502, "log10_of_the_prefactor_of_exp(−ΔH/RT)_per_s": 19.4}}, "300 °C": {"log10_of_the_rate_per_s": {"ωB97M-V": -26.2, "PBE0-D3(BJ)": -24.0, "r²SCAN-D4": -23.8, "ωB97M(2)": -26.4, "CCSD(T)": -26.6}, "spread_across_methods_in_powers_of_ten": 2.9, "in_ωB97M-V": {"set_by": "the products' parting", "ΔH_kJ_per_mol": 501, "log10_of_the_prefactor_of_exp(−ΔH/RT)_per_s": 19.4}}, "400 °C": {"log10_of_the_rate_per_s": {"ωB97M-V": -19.3, "PBE0-D3(BJ)": -17.4, "r²SCAN-D4": -17.2, "ωB97M(2)": -19.5, "CCSD(T)": -19.7}, "spread_across_methods_in_powers_of_ten": 2.4, "in_ωB97M-V": {"set_by": "the products' parting", "ΔH_kJ_per_mol": 500, "log10_of_the_prefactor_of_exp(−ΔH/RT)_per_s": 19.4}}}, "species": [{"species": "Zr(NMe2)3(OCH2CF3)", "name": "tris(dimethylamido)(2,2,2-trifluoroethoxo)zirconium", "formula": "C8H20F3N3OZr", "spin": "singlet", "starts_relaxed": {"by the learned potential": 40, "by DFT, until clearly higher": 2}, "in_PBE0-D3(BJ)": {"bonds_to_the_centre": [{"ligand": "NMe2", "count": 3, "distances_Å": {"Zr–N": 2.032}, "bond_order": 0.98, "relaxed_force_constant_N_per_m": 294, "ligand's_intrinsic_charge_e": -0.31}, {"ligand": "OCH2CF3", "count": 1, "distances_Å": {"Zr–O": 1.978}, "bond_order": 0.81, "relaxed_force_constant_N_per_m": 278, "ligand's_intrinsic_charge_e": -0.48}], "angles_degrees": {"N–Zr–N": [107, 108], "N–Zr–O": [110, 111, 112]}, "centre's_charge_e": {"intrinsic": 1.43, "Bader": 2.44}, "dipole_moment_D": 1.94, "highest_filled_level_eV": -6.11, "orbital_gap_eV": 5.77, "zero_point_energy_kJ_per_mol": 763.4, "entropy_at_298_K_J_per_mol_K": 666, "strongest_harmonic_infrared_bands_[cm⁻¹,km/mol]": [[982, 391], [1186, 392], [1237, 481], [2969, 602], [3007, 332]], "atoms_Å": "Zr 0.000 0.000 0.000; C 0.911 2.166 1.770; N 0.231 1.953 0.514; C -0.245 3.174 -0.078; H 1.237 1.214 2.208; H 0.266 2.654 2.512; H 1.811 2.785 1.646; H 0.582 3.866 -0.293; H -0.758 2.967 -1.018; H -0.946 3.702 0.584; C -0.714 -0.465 -3.064; N -1.062 -0.043 -1.735; C -2.449 0.337 -1.613; H 0.337 -0.754 -3.110; H -1.318 -1.325 -3.392; H -0.874 0.338 -3.798; H -2.688 0.639 -0.585; H -3.129 -0.488 -1.872; H -2.698 1.188 -2.263; C 1.907 -2.219 -0.537; N 1.844 -0.787 -0.371; C 3.140 -0.165 -0.411; H 0.908 -2.666 -0.480; H 2.520 -2.699 0.239; H 2.330 -2.499 -1.513; H 3.808 -0.559 0.371; H 3.052 0.913 -0.267; H 3.640 -0.333 -1.376; F -1.568 0.631 3.602; C -2.453 -0.199 3.035; F -3.314 -0.583 3.986; F -3.141 0.520 2.134; C -1.783 -1.403 2.403; O -0.920 -1.039 1.410; H -2.591 -2.048 2.034; H -1.274 -1.937 3.216"}}, {"species": "Zr(NMe2)3", "name": "tris(dimethylamido)zirconium", "formula": "C6H18N3Zr", "spin": "doublet", "⟨S²⟩_in_ωB97M-V": 0.752, "starts_relaxed": {"by the learned potential": 32, "by DFT, until clearly higher": 1}, "in_PBE0-D3(BJ)": {"bonds_to_the_centre": [{"ligand": "NMe2", "count": 3, "distances_Å": {"Zr–N": 2.038}, "bond_order": 1.01, "relaxed_force_constant_N_per_m": 280, "ligand's_intrinsic_charge_e": -0.32}], "angles_degrees": {"N–Zr–N": [120]}, "centre's_charge_e": {"intrinsic": 0.97, "Bader": 1.82}, "centre's_intrinsic_spin_population": 1.06, "dipole_moment_D": 0.15, "highest_filled_level_eV": -3.89, "orbital_gap_eV": 3.01, "zero_point_energy_kJ_per_mol": 639.4, "entropy_at_298_K_J_per_mol_K": 526, "strongest_harmonic_infrared_bands_[cm⁻¹,km/mol]": [[549, 135], [982, 383], [1288, 153], [2968, 727], [3006, 228]], "atoms_Å": "Zr 0.000 0.000 0.000; C 1.768 2.464 -0.883; N 0.737 1.900 -0.054; C 0.171 2.877 0.843; H 2.158 1.722 -1.584; H 1.389 3.305 -1.481; H 2.613 2.841 -0.289; H 0.935 3.313 1.503; H -0.584 2.424 1.495; H -0.311 3.705 0.303; C -2.217 -1.719 1.071; N -1.838 -0.353 0.808; C -2.877 0.574 1.168; H -1.401 -2.409 0.830; H -3.095 -2.025 0.484; H -2.457 -1.877 2.132; H -3.108 0.536 2.243; H -2.591 1.600 0.924; H -3.810 0.362 0.627; C 2.380 -1.300 -1.291; N 0.989 -1.499 -0.965; C 0.509 -2.780 -1.409; H 2.557 -1.315 -2.376; H 3.017 -2.074 -0.840; H 2.740 -0.338 -0.911; H -0.555 -2.899 -1.192; H 0.632 -2.901 -2.495; H 1.046 -3.610 -0.926"}}, {"species": "OCH2CF3", "name": "2,2,2-trifluoroethoxyl radical", "formula": "C2H2F3O", "smiles": "[O]CC(F)(F)F", "spin": "doublet", "⟨S²⟩_in_ωB97M-V": 0.754}], "run_times": ["search over shapes, conformers and spins, with the learned potential OrbMol-v2, 3 runs (8 to 36 atoms): 25 to 589 s each on 4 vCPUs (AMD EPYC, Intel Xeon).", "PBE0-D3(BJ) relaxations and vibrations, in the DFT code, 2 runs (28 to 36 atoms): 262 to 1,018 s each on 16 vCPUs (AMD EPYC).", "single points in four functionals, with PBE0's charges and bond orders, in the DFT code, 2 runs (28 to 36 atoms): 202 to 326 s each on 16 vCPUs (AMD EPYC, Intel Xeon).", "PBE0-D3(BJ) relaxations and vibrations, in the DFT code (8 atoms): 200 s on 4 vCPUs (AMD EPYC).", "single points in four functionals, with PBE0's charges and bond orders, in the DFT code (8 atoms): 88 s on 4 vCPUs (AMD EPYC).", "PBE0 single points without and with spin–orbit coupling, in the DFT code (36 atoms): 49 s on 16 vCPUs (AMD EPYC).", "CCSD(T) in a triple-zeta basis, and MP2 in a quadruple-zeta one, in the DFT code, 2 runs (28 to 36 atoms): 100 to 113 s each on one H200.", "PBE0 single points without and with spin–orbit coupling, in the DFT code (28 atoms): 133 s on 8 vCPUs (AMD EPYC).", "PBE0 single points without and with spin–orbit coupling, in the DFT code (8 atoms): 41 s on 4 vCPUs (AMD EPYC).", "CCSD(T) in a triple-zeta basis, and MP2 in a quadruple-zeta one, in the DFT code (8 atoms): 290 s on 8 vCPUs (AMD EPYC).", "PBE0-D3(BJ) single points of the two unrelaxed fragments, in the DFT code (28 atoms): 35 s on 16 vCPUs (AMD EPYC)."]}